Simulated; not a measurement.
{"formula": "Li3Mg2US6", "space_group": "C2/m", "property": "refractive index and optical absorption", "method": {"name": "r²SCAN by independent particles, moved to HSE06's gap, without excitons, local fields, phonons or spin–orbit coupling", "program": "dft", "known_error": "We have no test on magnets, and in our tests on 54 other crystals with direct gaps over 1.2 eV, it missed the refractive index measured below the gap by 3% on average."}, "notes": ["In a magnet one shift for all transitions is crude, and those within an ion's own shell, which colour many such crystals, are missing. With uranium, spin–orbit coupling could lower the edge by anything from almost nothing to about 1.2 eV, and no value from this spectrum is corrected for that. If p, d or f levels of uranium form a band edge, spin–orbit coupling mixes them, which can brighten a weak or forbidden transition, though not one that parity forbids, and can shrink the spread between polarisations. r²SCAN misplaces the f levels of uranium, so the transitions from or to them are unreliable.", "Spin–orbit coupling, which is left out, splits a partly filled f shell, and may change the gap and this spectrum markedly.", "The onsets share the error of HSE06's gap. We have no test on such magnets, and in our tests on four magnetic dioxides of actinides HSE06 missed the measured gap by 0.3 eV on average.", "The remaining notes are on the crystal's structure and ground state.", "A partly filled 5f shell has several states in r²SCAN, and a calculation can end in one that is up to 0.1 eV per atom above the lowest, with another gap and another ranking of the magnetic orders.", "The ground state's moments on uranium are the spins alone, without the orbital moments that spin–orbit coupling brings. The real moments on uranium, and their order, may be quite different, or they may vanish.", "r²SCAN puts the filled 5f levels of uranium too high and the empty ones too low, so the real gap may be much wider than r²SCAN's.", "With spin–orbit coupling a gap in r²SCAN is usually too narrow, so it needn't be nearer the real one than the gap without.", "r²SCAN can choose the wrong magnetic order, or give one to a crystal that really has none."], "caution": "Some of these results are doubtful; see the notes after them.", "values": {"refractive_index_at_long_wavelengths": 2.32, "electronic_permittivity": 5.38, "refractive_index_at_589_nm": 2.44, "refractive_index_at_589_nm_by_polarisation": {"perpendicular to the ab plane": 2.39, "along b": 2.47, "along a": 2.47}, "birefringence_at_long_wavelengths": 0.063, "birefringence_at_589_nm": 0.08, "abbe_number": 13, "onset_of_direct_absorption_at_1_per_μm_eV": 3.42, "onset_above_band_gap_eV": 0.6, "onset_of_direct_absorption_at_10_per_μm_eV": 3.6, "direct_absorption_at_589_nm_per_μm": 0, "efficiency_of_an_ideal_solar_cell_0.5_μm_thick_by_direct_absorption_percent": 3.1}, "structure": {"cell": {"a": 6.458, "b": 11.184, "c": 6.493, "beta": 109.34}, "sites": [["Li", "2a", 0, 0, 0], ["Li", "4g", 0, 0.3348, 0], ["Mg", "4h", 0, 0.1669, 0.5], ["U", "2d", 0, 0.5, 0.5], ["S", "4i", 0.247, 0, 0.7416], ["S", "8j", 0.2474, 0.3333, 0.7436]], "relaxed_in": "r²SCAN", "starting_structure": "a calculated one from the Alexandria database"}, "ground_state": {"method": "r²SCAN", "program": "dft", "energy_above_hull_meV_per_atom": 0, "magnetic_order": "antiferromagnetic"}, "notes_on_the_results": {"notes": ["Every transition is moved up by 1.28 eV, which makes the least direct gap 2.82 eV, as in HSE06. That is also its band gap.", "The transition across r²SCAN's least direct gap is forbidden or nearly so: its Kane energy 2|p|²/m is under 0.01 eV. The first transition at that point whose mean Kane energy is 1 eV or more lies 2.35 eV higher.", "Direct absorption that is under 1 per μm, but can still matter in a thick piece, begins at the least direct gap of 2.82 eV.", "Some polarisation reaches 1 per μm at 2.91 eV, but from 3.18 to 3.38 eV none does, and only at 3.53 eV do they all. The first polarisation lies along a and the last nearly perpendicular to the ab plane, 83° apart. In between, the strongest absorption falls back to 0.16 per μm, at 3.34 eV.", "Up to 10 eV, the mean ε₂, smoothed by 0.1 eV, has peaks of 5.4 at 4.0 eV, 6.2 at 6.7 eV and 9.4 at 8.8 eV.", "Sunlight (AM1.5G) offers 2.9 mA/cm² above the band gap of 2.82 eV, of which a film 500 nm thick on a mirror, with no reflection at its front, absorbs 1.3. With only the radiative loss of a perfect absorber with that gap, a film's efficiency would be 3.1%.", "A weaker band lies below the main absorption, and the onset at 1 per μm may be either's."]}, "run_times": {"this_property": ["HSE06 single point with band energies (24 atoms, 24 k-points, bands at 5 k-points, spin-polarised): 19 min on 16 vCPUs (Intel Xeon).", "HSE06 single point with band energies (24 atoms, 24 k-points, bands at 5 k-points, spin-polarised): 5.5 min on 32 vCPUs (Intel Xeon).", "PBEsol+U single point, 2 runs (24 atoms, 9 k-points, spin-polarised): 18 to 21 s each on 4 vCPUs (Intel Xeon).", "PBEsol+U search for the lowest filling of the orbitals (24 atoms, 9 k-points, spin-polarised, light settings): 29 s on 4 vCPUs (Intel Xeon).", "r²SCAN single point with independent-particle optics, 2 runs (24 atoms, 96 k-points, spin-polarised): 73 s (1 k-point for the optics, 62 empty bands) and 17 min (111 empty bands, k·p interpolation between the k-points) on 16 vCPUs (Intel Xeon).", "Together these used 13 vCPU-hours."]}}